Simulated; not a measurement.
{"material": "amorphous Si₉₃Mg₇ oxynitride with 40% N", "nominal_atomic_percent": {"Mg": 2.68, "N": 24.66, "O": 37.0, "Si": 35.65}, "how_its_cells_were_made": "The learned potential PET-MAD-S 1.6 cooled 6 melts of about 100 atoms (starting temperature 3900 to 4200 K) at 87 to 92 K/ps, with its pressure corrected to DFT's, to 45% of their starting temperature, and then to 300 K in a few ps. VASP, in r²SCAN+rVV10 without spin, then relaxed each glass's atoms and volume at 0 K. Springs kept the hot anions from pairing. So fast a quench leaves more disorder than a real glass has, and the composition may really crystallise or unmix.", "cell": "Number 5 of 6. One cell's values scatter about the glass's.", "atoms_in_the_cell": {"Mg": 2, "N": 24, "O": 36, "Si": 35}, "structure": {"method": "A learned potential's quench, last relaxed in r²SCAN+rVV10 by our DFT code.", "cubic_cell_side_angstrom": 10.479, "positions_angstrom": {"Mg": [[1.74, 4.74, 4.32], [0.81, 2.57, 5.95]], "N": [[9.68, 7.75, 2.04], [3.96, 9.98, 10.05], [1.12, 8.34, 7.05], [5.69, 9.89, 4.35], [0.23, 3.02, 1.25], [4.21, 3.7, 8.36], [4.51, 0.93, 1.6], [9.28, 1.21, 0.47], [5.5, 6.44, 5.67], [3.01, 0.41, 3.89], [5.59, 8.19, 10.25], [7.43, 0.32, 6.6], [1.41, 6.0, 8.49], [2.9, 2.12, 6.31], [6.62, 1.95, 3.03], [3.15, 8.31, 4.96], [9.49, 10.16, 8.34], [0.37, 4.66, 5.86], [3.8, 9.07, 2.2], [1.77, 0.54, 1.07], [4.86, 3.69, 1.15], [9.3, 4.74, 7.73], [8.18, 10.25, 4.04], [10.37, 7.86, 9.69]], "O": [[9.0, 2.17, 7.88], [8.37, 3.63, 10.05], [1.53, 9.93, 9.04], [9.91, 1.03, 5.75], [6.88, 3.7, 7.92], [1.83, 7.23, 2.71], [3.58, 7.75, 8.24], [0.55, 9.65, 4.62], [5.81, 5.44, 9.79], [6.4, 4.58, 3.64], [5.41, 9.48, 7.79], [0.16, 5.28, 3.02], [2.34, 4.45, 2.25], [8.5, 3.53, 4.85], [2.73, 6.22, 6.34], [7.98, 6.73, 0.05], [4.14, 6.4, 1.93], [8.02, 5.86, 5.78], [1.31, 3.39, 7.96], [6.88, 6.99, 8.08], [6.52, 9.88, 1.73], [3.25, 5.05, 10.4], [4.16, 2.76, 3.63], [8.38, 9.23, 0.14], [8.34, 3.61, 2.12], [7.48, 8.28, 5.87], [1.63, 2.75, 4.17], [2.35, 7.51, 0.23], [3.81, 5.38, 4.35], [0.43, 7.19, 4.66], [5.37, 1.58, 7.53], [2.68, 1.75, 9.21], [10.33, 0.99, 2.98], [0.53, 5.5, 0.48], [7.12, 0.6, 9.28], [5.4, 3.67, 5.84]], "Si": [[0.3, 9.04, 8.49], [8.6, 0.1, 9.83], [3.06, 0.3, 2.18], [9.14, 4.7, 5.92], [6.97, 6.88, 6.47], [9.03, 2.91, 0.83], [1.28, 8.41, 5.33], [4.57, 8.78, 9.02], [7.53, 3.38, 3.5], [8.98, 0.76, 7.11], [5.48, 3.17, 7.37], [2.49, 0.34, 9.94], [0.28, 1.31, 1.45], [5.08, 9.69, 0.92], [5.36, 4.91, 4.83], [6.31, 0.34, 7.88], [6.59, 6.87, 9.73], [6.77, 0.23, 3.11], [9.13, 7.84, 0.49], [0.22, 6.99, 3.02], [8.38, 3.57, 8.45], [3.01, 2.01, 4.61], [0.54, 4.8, 7.59], [0.79, 4.51, 1.71], [7.13, 9.72, 5.31], [9.82, 0.18, 4.26], [3.03, 7.57, 1.71], [4.04, 9.51, 4.07], [3.86, 6.78, 5.33], [5.05, 2.37, 2.28], [2.25, 7.13, 7.59], [1.08, 6.69, 10.03], [3.7, 4.89, 1.49], [4.64, 4.35, 9.89], [2.83, 2.69, 7.89]]}}, "density": {"method": "The volume that VASP's r²SCAN+rVV10 gave after the learned potential's quench.", "known_error": "It was 4% from the measured density (root mean square) in 45 oxide glasses and dense films.", "g_per_cm3": 2.8}, "thermal_conductivity": {"method": "Calculated by the harmonic theory of Allen and Feldman, in r²SCAN+rVV10 without spin, by our plane-wave PAW DFT code. That relaxed the cell's atoms again at its volume, to 0.003 eV/Å, and found its force constants by perturbation theory, at 500 eV and Γ. They were interpolated to 4×4×4 wavevectors, with the long-ranged forces of the Born charges. A mode's diffusivity sums its couplings to the others by the heat flux, and we gave that sum's delta function a Gaussian's standard deviation of 1.7 meV, which is four spacings of the lower half of the modes. The modes have Bose–Einstein statistics, and the structure is frozen at every temperature. Anharmonicity, the long free paths of sound waves, any electrons' heat and a film's interfaces are left out.", "known_error": "It usually reads low, and it failed its check on films. For about 55 bulk oxide glasses at room temperature, it gave a median 0.8 of the measured value, and 0.65 to 1.1 for eight in ten. About a quarter of those were measured as diffusivities, which we multiplied by our own heat capacities. For 19 oxide and nitride films the median was 0.8 too, but that range was 0.5 to 1.6, and it predicted the changes between one laboratory's films no better than assuming none. In–Zn and In–Ga–Zn oxides read 0.45 to 0.75, and no oxide of Hf or Zr could be checked. Other temperatures are nearly unchecked, and the cold values can be much lower still, as Si₃N₄'s was at 100 K.", "cautions": ["Some of these results are doubtful; see the notes after them."], "at_300_k_w_per_m_k": 1.19, "along_x_y_and_z_at_300_k_w_per_m_k": [1.17, 1.13, 1.27], "by_temperature_w_per_m_k": {"100 K": 0.492, "150 K": 0.752, "200 K": 0.942, "250 K": 1.08, "300 K": 1.19, "400 K": 1.33, "500 K": 1.42, "600 K": 1.48}, "notes_on_the_results": {"cautions": ["In this cell, halving or doubling the Gaussian changes the value at 100 K by 10%."]}}, "dielectric_response": {"method": "Perturbation theory in r²SCAN+rVV10 by our DFT code, on a shifted 2×2×2 mesh, with the ions' part from the harmonic modes at Γ. One soft mode can dominate that part in a cell.", "known_error": "These weren't themselves checked against measurements. In 356 oxide cells both constants were a median 2% above those of a method in VASP, whose static constant erred by about 25% against measured oxides. That one was 1.6 to 1.8 times too high for five of nine films with much La or Zr, and only 0.4 to 0.6 of the four highest measured constants, those of Nb₂O₅, SrTa₂O₆, LaLuO₃ and a bismuth borate.", "electronic_dielectric_constant": 3.04, "static_dielectric_constant": 6.3, "mean_born_charges_e": {"Mg": 2.06, "N": -2.17, "O": -1.87, "Si": 3.29}}, "run_times": ["r²SCAN+rVV10 relaxation, perturbation theory with a field and Allen–Feldman sums in our DFT code (97 atoms): 345 s on 16 vCPUs (AMD EPYC)."]}